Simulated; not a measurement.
{"formula": "TiPt3", "space_group": "Pm-3m", "property": "core-level shift in X-ray photoemission", "of": {"line": "Pt 4f", "reference": "platinum, in space group 225"}, "method": {"name": "r²SCAN without spin–orbit coupling, with a core electron lifted to the Fermi level on one atom in a supercell of 32 atoms, and the valence electrons relaxed (ΔSCF). Our own script subtracts the reference crystal's result", "program": "VASP 6.6.1", "known_error": "In our tests on 43 lines of metals it missed the measured shifts by 0.3 eV on average, and Pd's and Pt's in intermetallics were about 0.6 too high."}, "notes": ["A positive shift is a higher binding energy than the reference's. The initial-state part is from the level's depth in the ground state, and the screening part is positive where the hole is screened less well than in the reference. Satellites, vibrations and surfaces are left out.", "The level's depth is from the crystal's own cell, and the screening part from two runs of the supercell with the same settings, with the hole and without. There the hole's atom is a species of its own, and the others may have softer PAW files.", "The reference was calculated at its measured structure."], "values": {"binding_energy_from_the_fermi_level_eV": 72.05, "binding_energy_shift_eV": 0.98, "initial_state_part_eV": 0.57, "screening_part_eV": 0.41, "counted_from": "the Fermi level", "reference_counted_from": "the Fermi level"}, "structure": {"cell": {"a": 3.921}, "sites": [["Ti", "1a", 0, 0, 0], ["Pt", "3c", 0, 0.5, 0.5]], "relaxed_in": "r²SCAN", "starting_structure": "a measured one from the Crystallography Open Database"}, "ground_state": {"method": "r²SCAN", "program": "our DFT code", "energy_above_hull_meV_per_atom": 0, "magnetic_order": "none"}, "run_times": {"this_property": ["VASP, r²SCAN ground state with its core levels, 2 runs: 17 s (1 atom, 24×24×24 k-mesh) and 53 s (4 atoms, 3,456 k-points) on 16 vCPUs (AMD EPYC).", "VASP, r²SCAN ΔSCF core-level binding energy from a ground state and a core-hole run, 2 runs: 4.3 min (32 atoms, 54 k-points) and 4.8 min (27 atoms, 4×4×4 k-mesh) on 16 vCPUs (AMD EPYC).", "Together these used 2.7 vCPU-hours.", "Its runs, timed or not, include those on its reference."]}}